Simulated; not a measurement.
{"formula": "Ca2N", "space_group": "R-3m", "property": "relaxed structure and ground state", "method": {"name": "BLYP", "program": "dft", "in_general": "The crystal is relaxed with density functional theory in a plane-wave PAW code, using BLYP, a GGA functional, with spin. DFT starts from a learned potential's guess (PET-MAD or PET-OMat) where that lies near the starting structure, and from the starting structure too where the guess goes far. A few collinear magnetic orders are tried wherever a moment survives, and the relaxation keeps the starting symmetry unless such an order lowers it. All this is at 0 K, for perfectly ordered crystals, without zero-point energy, spin–orbit coupling, a Hubbard U or long-range dispersion forces."}, "structure": {"cell": {"a": 3.635, "c": 19.374}, "sites": [["Ca", "6c", 0, 0, 0.2685], ["N", "3a", 0, 0, 0]], "relaxed_in": "BLYP", "starting_structure": "a measured one from the Crystallography Open Database", "before_relaxation": {"space_group": "R-3m", "cell": {"a": 3.627, "c": 18.972}, "sites": [["Ca", "6c", 0, 0, 0.2663], ["N", "3a", 0, 0, 0]]}}, "values": {"volume_Å3_per_atom": 24.63, "density_g_per_cm3": 2.12, "formation_energy_eV_per_atom": -0.848, "band_gap_eV": 0.0, "magnetic_order": "none"}, "measured": ["Measured at 298 K: a = 3.627 Å and c = 18.972 Å (Baker et al., Acta Crystallographica E, 2001; COD 2200084). The relaxed volume is 2.6% larger. In the measured cell, the relaxed fractional coordinates put every atom within 0.05 Å of its measured place."], "notes_on_the_results": {"notes": ["Relaxed Ca₂N: space group R-3m, 3 atoms in the primitive cell, 24.63 Å³ per atom, 2.12 g/cm³", "Neighbours: Ca has 3 N at 2.45 Å [CaN₃, with angles of 96°]. N has 6 Ca at 2.45 Å [NCa₆ octahedron, angles 84 to 96°]. The shortest Ca–Ca distance is 3.27 Å.", "The strongest bonds, judged by their lengths, form layers, and the shortest contact between those is Ca–Ca at 4.47 Å.", "Formation energy: −0.848 eV per atom, from fcc Ca (space group Fm-3m) and N₂ molecules.", "Magnetism: no moments survive from a start with parallel spins.", "Band gap (BLYP): none, so it is a metal. The density of states at the Fermi level, averaged over about 0.1 eV, is 0.30 per eV per atom."]}, "run_times": {"this_calculation": ["BLYP single point, 3 runs (3 atoms): from 4 s (196 k-points, spin-polarised) to 5 s (500 k-points, light settings) on 4 vCPUs, summing to 14 s.", "BLYP relaxation, 2 runs (3 atoms): 5 s (578 k-points, 7 steps) and 12 s (2,916 k-points, 5 steps) on 4 vCPUs (AMD EPYC).", "BLYP single point with band energies (3 atoms, 722 k-points, bands at 300 k-points): 6 s on 4 vCPUs (AMD EPYC).", "Together these used 2.5 vCPU-minutes."]}}